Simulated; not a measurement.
{"formula": "LiPaNi4", "space_group": "F-43m", "property": "Bader charges", "method": {"name": "r²SCAN, with Bader's analysis of the density", "program": "our DFT code", "known_error": "In our tests on over 100 crystals, our DFT code's and VASP's mean charges of an element differed by 0.01 e in the median, and by about 0.3 e at most, in perchlorates, where our DFT code's match a calculation with all the electrons."}, "notes": ["A Bader charge is not an oxidation state: in a salt it's usually smaller, and in an alloy it also counts how the atoms share the space.", "Our own script averages the atoms' charges, and gives any maximum of the density on a bond between two like atoms of a non-metal or metalloid to those atoms.", "Electrons between the atoms, as in an electride, count as an atom's unless the density has a maximum there.", "The values leave out spin–orbit coupling.", "The remaining notes are on the crystal's structure and ground state.", "Few compounds of Pa have been made, so a missing competing phase is likelier than usual.", "DFT can miss strong correlation in the 5f bands of protactinium, so the real states at the Fermi level may be quite different."], "structure": {"cell": {"a": 6.83}, "sites": [["Li", "4a", 0, 0, 0], ["Pa", "4c", 0.25, 0.25, 0.25], ["Ni", "16e", 0.6261, 0.6261, 0.6261]], "relaxed_in": "r²SCAN", "starting_structure": "a calculated one from the Open Quantum Materials Database"}, "values": {"mean_charges_e": {"Li": 0.85, "Pa": 1.36, "Ni": -0.55}, "mean_basin_volumes_Å3": {"Li": 3.2, "Pa": 20.6, "Ni": 14.0}}, "ground_state": {"method": "r²SCAN", "program": "our DFT code", "energy_above_hull_meV_per_atom": 0, "magnetic_order": "none"}, "run_times": {"this_property": ["Our DFT code, r²SCAN single point with Bader charges (6 atoms, 10×10×10 k-mesh): 37 s on 4 vCPUs (Intel Xeon)."]}}